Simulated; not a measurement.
{"step": "Co(CH3N(CH2)CH2CH2N(CH3)CH3)Cl2* → CoCl2* + CH3N(CH2)CH2CH2N(CH3)CH3*", "face": "CoSi₂(110)", "about": "Part of a network of reactions for the thermal atomic layer deposition of CoSi2 on itself. The slab was cut from the crystal at rev-vdW-DF2's lattice (a = 5.349 Å), and is 7.6 Å thick, with its lowest 60% of atoms held and Co and Si outermost. In rev-vdW-DF2 its surface energy is 16% above that of the lowest face that was tried, (111), at chemical potentials midway between those of the film's equilibria with its two neighbouring solids. In rev-vdW-DF2's tests of this slab with Cl, CO and an adatom, a finer k-mesh than the energies' moved an energy of adsorption by up to 0.03 eV (1.8%), a wider cell (where the site was the same) by 0.02 eV (1.3%), and more held layers by 0.03 eV (1.8%), where the percentages are of those energies' mean size.", "method": "Plane-wave PAW DFT in our DFT code. rev-vdW-DF2 made the structures and vibrations, from starts that learned potentials proposed, and r²SCAN+rVV10, optB88-vdW and RPBE are single points on those structures. optB88-vdW is close kin to rev-vdW-DF2, so their agreement shows little, and RPBE has no dispersion, so it binds large fragments too weakly. A star marks what is adsorbed. Each fragment is alone in its cell on a clean face, where a film that grows is crowded and rough. Energies are electronic, with no zero-point energy unless they say so. The slab is Co40Si80, with its lowest 72 atoms held, in a cell of 1.62 nm² by 27.5 Å, with a dipole correction. Its k-mesh is 2×2 shifted for structures and 2×2 shifted for energies, which are extrapolated from a Gaussian smearing of 0.2 eV. Each energy had a search for lower electronic states. rev-vdW-DF2's also tested for a magnet, and the other methods have spin only where it found one. Wavenumbers are with the slab held still, so by the reduced mass the stretch of a bond to one of its atoms is too low, by up to about half where that atom is much the lighter. Reactants and products are each at their lowest found, and apart, from runs that aren't among those timed here. For a metal complex that any cycle doses, a whole silane, H2, O2, O3 and N2O, that is only among the forms in which it lands from the gas. Atoms count as bonded within 1.22 times the sum of their covalent radii plus 0.1 Å, and hollows of different stacking aren't told apart.", "search": "The learned potential PET-MAD began 32 scans, and refined the lowest, which it also tried at 24 other places. Another learned potential climbed from 32 copies of the lowest tops. A second search began from a low pose of Co(CH3N(CH2)CH2CH2N(CH3)CH3)Cl2* that DFT had relaxed. DFT tried 4 of the lowest paths, and a lower one may exist. Moves between sites and conformers are taken to be faster than the step. One calculator jumped between all these structures, which is the likely cause of any warning on its trajectory's energy.", "known_errors": ["Against 15 barriers of small molecules on Ru, Rh, Ir and NiAl, derived from measurements (three are those of functionals that match molecular beams, one of them RPBE), the mean absolute error was 0.41 eV (46% of the mean size) in rev-vdW-DF2, 0.50 (55%) in r²SCAN+rVV10, 0.35 (39%) in optB88-vdW and 0.16 (18%) in RPBE. On average rev-vdW-DF2 put the 7 from the gas 0.56 eV (77%) too low, the 5 splittings on the surface 0.29 eV (31%) too low and the 3 recombinations 0.28 eV (22%) too high. In rev-vdW-DF2, 29 differences between them of over 0.2 eV (0.87 on average) were 58% off, and 86% had the right sign. So rev-vdW-DF2 missed our pass mark (0.2 eV and 25%, with differences under 50% off and 85% right in sign). RPBE met it. Trends between faces are barely tested. No measured case had a halogen, a precursor or a large ligand, or was on Mo or a silicide.", "In all 26 whole reactions that were checked against tabulated enthalpies (of metal halides, carbonyls and RuO₄), all four methods put the way from the gaseous precursor to the film too far uphill, by a mean 1.6 to 1.9 eV a molecule (47% to 57% of the mean size). Their spread doesn't show this error, and how it's shared among the steps is unknown.", "A random 162 steps were searched again on PET-MAD alone, about three times as hard and from another seed. In rev-vdW-DF2 its top was over 0.1 eV lower (about 14% of a typical barrier) in 24, and that much higher in 11. Only 10 of the lower ones were converged saddles that lead to the products, and those were at most 0.5 eV lower.", "As a test of the program alone, VASP made r²SCAN+rVV10 single points on the same structures for 1099 steps of smaller fragments without spin. Its barriers differed from our DFT code's by a mean 0.004 eV (0.6% of their mean size), and by at most 0.03."], "outcome": "The top is a saddle that was converged on DFT's forces, with a negative curvature along its mode. DFT relaxations from its two sides gave the structures before and after it. Those could stop at 0.05 eV/Å, so either may be a shelf and no true minimum.", "top_above_the_reactants_eV": {"rev-vdW-DF2": 0.43, "r²SCAN+rVV10": 0.56, "optB88-vdW": 0.37, "RPBE": -0.02, "range": "0.58 eV, 168% of their mean size (0.19 eV without RPBE)"}, "reaction_energy_eV": {"rev-vdW-DF2": 0.0, "r²SCAN+rVV10": 0.08, "optB88-vdW": 0.01, "RPBE": -0.18, "range": "0.26 eV, of values near zero (0.08 eV without RPBE)", "signs": "differ, but only by RPBE's"}, "rates": {"about": "By transition-state theory, at kT/h over the highest in free energy of the top and the two sides, with no tunnelling, diffusion or count of equivalent paths. Where two fragments meet, a constant is per site, and is to be multiplied by both coverages. The adsorbate's atoms vibrate harmonically on a rigid slab, with imaginary modes and those under 50 cm⁻¹ raised to that, which understates the entropy of what is loosely bound.", "°C": [200, 300, 400], "forward": {"rev-vdW-DF2_zero_point_change_to_the_top_eV": -0.08, "rev-vdW-DF2_prefactor_over_the_top_at_300_°C_per_s": "2.9e+14", "log10_rate_constant_per_s": {"rev-vdW-DF2": [10.6, 11.4, 11.9], "r²SCAN+rVV10": [9.3, 10.2, 10.9], "optB88-vdW": [11.3, 11.9, 12.4], "RPBE": [13.0, 13.1, 13.1], "range": [3.7, 2.9, 2.2], "range_without_RPBE": [2.0, 1.7, 1.5]}}, "backward": {"rev-vdW-DF2_zero_point_change_to_the_top_eV": -0.09, "rev-vdW-DF2_prefactor_over_the_top_at_300_°C_per_s": "1.2e+14", "log10_rate_constant_per_s": {"rev-vdW-DF2": [10.3, 11.0, 11.6], "r²SCAN+rVV10": [9.8, 10.6, 11.2], "optB88-vdW": [11.1, 11.7, 12.1], "RPBE": [10.7, 11.1, 11.4], "range": [1.3, 1.1, 0.9], "range_without_RPBE": [1.3, 1.1, 0.9]}}}, "in_rev-vdW-DF2": {"apart": {"Co(CH3N(CH2)CH2CH2N(CH3)CH3)Cl2*": "Co to 2 Co and 2 Si; C to 1 Si; N to 1 Si; Cl to 1 Co (×2)", "CoCl2*": "Co to 2 Co and 2 Si; Cl to 1 Co (×2)", "CH3N(CH2)CH2CH2N(CH3)CH3*": "C to 1 Si; N to 1 Si"}, "along_the_path": {"before": {"eV_against_the_top_on_the_structures_mesh": -0.42, "parting_Co1–N16_Å": 2.31, "bonded": "Co to 2 Co and 2 Si; C to 1 Si; N to 1 Si; Cl to 1 Co (×2)"}, "top": {"eV_against_the_top_on_the_structures_mesh": 0.0, "parting_Co1–N16_Å": 4.49, "bonded": "Co to 2 Co and 2 Si; C to 1 Si; N to 1 Si; Cl to 1 Co (×2)"}, "after": {"eV_against_the_top_on_the_structures_mesh": -0.19, "parting_Co1–N16_Å": 4.74, "bonded": "Co to 2 Co and 2 Si; C to 1 Si; N to 1 Si; Cl to 1 Co (×2)"}}, "at_the_top": {"bonds_to_the_slab_Å": {"Co1–Si(s)": [2.15, 2.17], "Co1–Co(s)": [2.46, 2.46], "C2–Si(s)": [1.96], "N5–Si(s)": [2.04], "Cl25–Co(s)": [2.33], "Cl26–Co(s)": [2.33]}, "own_bonds_Å": {"C2–N5": 1.5, "N5–C6": 1.49, "N5–C10": 1.5, "C10–C13": 1.55, "C13–N16": 1.43, "N16–C17": 1.44, "N16–C21": 1.44, "Co1–Cl25": 2.16, "Co1–Cl26": 2.17}, "bader_charge_e": -1.6, "bader_charges_e": {"Co1": 0.0, "C2": -0.34, "N5": -1.12, "C6": 0.27, "C10": 0.25, "C13": 0.41, "N16": -1.05, "C17": 0.38, "C21": 0.37, "Cl25": -0.49, "Cl26": -0.52}, "work_function_eV": {"clean": 5.1, "with_it": 4.44}, "d_band_centre_of_the_bonded_atoms_when_clean_eV": -1.15, "largest_move_of_a_slab_atom_Å": 0.37, "wavenumbers_cm-1": "210i 36 42 59 79 91 96 108 124 142 158 175 184 189 194 197 216 225 262 278 311 320 343 378 400 407 440 519 597 706 760 785 820 942 975 987 1050 1054 1065 1089 1101 1120 1125 1180 1209 1244 1291 1309 1318 1331 1350 1378 1384 1402 1404 1410 1415 1421 1423 1437 1440 1457 1483 2836 2848 2855 2877 2892 2901 2911 2954 2980 2991 2994 3001 3012 3029 3033", "structure_Å": "Co1 0.00 0.00 1.54; C2 -0.79 -4.82 1.74; H3 -1.10 -4.20 2.59; H4 -1.34 -5.77 1.79; N5 0.66 -5.16 1.83; C6 0.87 -6.35 2.70; H7 0.40 -6.20 3.68; H8 1.95 -6.54 2.82; H9 0.41 -7.23 2.21; C10 1.50 -4.01 2.32; H11 1.19 -3.12 1.75; H12 2.54 -4.25 2.03; C13 1.51 -3.67 3.83; H14 1.71 -4.59 4.42; H15 0.54 -3.27 4.14; N16 2.53 -2.70 4.08; C17 2.23 -1.31 4.37; H18 2.73 -0.63 3.65; H19 1.15 -1.14 4.30; H20 2.57 -1.03 5.39; C21 3.92 -3.08 4.10; H22 4.51 -2.57 3.31; H23 4.39 -2.84 5.07; H24 4.02 -4.16 3.94; Cl25 1.11 1.62 2.44; Cl26 -1.23 -1.54 2.44; Co(s) 1.16 1.63 0.12; Co(s) -1.15 -1.65 0.12; Si(s) 1.20 -0.82 -0.07; Si(s) -1.17 0.81 -0.07; Si(s) -1.28 -4.01 0.02; Si(s) 1.26 -5.57 -0.08"}}, "notes": ["Whatever has over nine atoms other than H is in a wider cell than the rest. Each energy is taken against its own cell's clean slab."], "run_times": ["a search for a fragment's poses with the learned potential PET-MAD (146 atoms): 1,131 s on 16 vCPUs (AMD EPYC).", "a search for a step's saddles with the learned potential PET-MAD, 2 runs (146 atoms): 3,639 to 4,739 s each on 16 vCPUs (AMD EPYC, Intel Xeon).", "rev-vdW-DF2 search for a saddle and its ends in our DFT code, with the learned potential PET-MAD choosing the steps, 3 runs (146 atoms): 2,390 to 5,286 s each on 16 vCPUs (AMD EPYC, Intel Xeon).", "rev-vdW-DF2 relaxation of a slab in our DFT code (120 atoms): 55 s on 16 vCPUs (AMD EPYC).", "rev-vdW-DF2 single point on a slab in our DFT code, with a search for lower electronic states, 3 runs (120 to 146 atoms): 70 to 412 s each on 16 vCPUs (AMD EPYC, Intel Xeon).", "r²SCAN+rVV10 single point on a slab in our DFT code, with a search for lower electronic states, 2 runs (120 to 146 atoms): 239 to 297 s each on 16 vCPUs (AMD EPYC, Intel Xeon).", "optB88-vdW single point on a slab in our DFT code, with a search for lower electronic states, 2 runs (120 to 146 atoms): 33 to 62 s each on 16 vCPUs (AMD EPYC).", "RPBE single point on a slab in our DFT code, with a search for lower electronic states, 2 runs (120 to 146 atoms): 49 to 51 s each on 16 vCPUs (AMD EPYC, Intel Xeon).", "searches for saddles and their ends with a learned potential, and not DFT (146 atoms): 25 s on one shared H100.", "rev-vdW-DF2 force constants of an adsorbate by finite differences in our DFT code, 5 runs (146 atoms): 869 to 2,159 s each on 16 vCPUs (AMD EPYC, Intel Xeon)."]}